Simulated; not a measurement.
{"formula": "EuTe", "space_group": "Fm-3m", "property": "magnetic moments under pressure", "method": {"name": "r²SCAN+rVV10, from cells of slightly less and more volume with the shape and atoms relaxed, at 0 K", "program": "dft", "known_error": "In our tests of r²SCAN on three strongly magnetic metals, the net moment's fall with pressure was within 12% of the measured one in two of them, but three times too small in YFe₂, and in 29 crystals whose d ln m/d ln V was 1 or more, another meta-GGA found no magnetic order in half, and typically differed by a factor of two in the rest."}, "notes": ["The values leave out spin–orbit coupling.", "The remaining notes are on the crystal's structure and ground state.", "r²SCAN can make the volume of a compound of divalent Eu 5% too small."], "caution": "The crystal's structure or ground state is in some doubt; see the notes after the results.", "values": {"log_moment_slope_with_log_volume": 0.0, "hydrostatic_bulk_modulus_GPa": 37.5}, "measured": ["The measured bulk modulus is 40 GPa (quoted by Wan et al., arXiv:1003.2039, 2010).", "Crystals usually soften as they warm, so a modulus that is measured at room temperature tends to lie below the true one at 0 K.", "Measured: bulk modulus 40 GPa.", "Measured: bulk modulus 40 GPa (298 K).", "Measured: bulk modulus 40 GPa (high-pressure compression)."], "structure": {"cell": {"a": 6.507}, "sites": [["Eu", "4a", 0, 0, 0], ["Te", "4b", 0.5, 0.5, 0.5]], "relaxed_in": "r²SCAN+rVV10", "starting_structure": "a measured one from the Crystallography Open Database"}, "ground_state": {"method": "r²SCAN+rVV10", "program": "dft", "energy_above_hull_meV_per_atom": 0, "magnetic_order": "ferromagnetic"}, "notes_on_the_results": {"notes": ["With 2% less and more volume (steps of 0.02 in ln V), and the shape and atoms relaxed, in the same magnetic order, the pressure changes by +0.78 and −0.72 GPa, which is a bulk modulus of 37.5 GPa.", "The integral of the spin density's size, which is 3.57 μB per atom, changes by 0.00% when squeezed and by 0.00% when stretched, so d ln m/d ln V is 0.00. The net moment doesn't change.", "The remaining notes are on the crystal's structure and ground state.", "r²SCAN puts europium's filled 4f states too high, which often closes a gap, and then makes its magnetic order unreliable. In that functional the crystal's electrons nearly fill whole bands, so the real one may well be a semiconductor.", "Spin–orbit coupling takes the ground state's density of states at the Fermi level from 0.20 to 0.45 per eV per atom.", "r²SCAN+rVV10 can choose the wrong magnetic order in a metal."]}, "run_times": {"this_property": ["r²SCAN+rVV10 relaxation in a fixed cell, 3 runs (2 atoms, 15×15×15 k-mesh, spin-polarised, 1 step): 6 to 7 s each on 16 vCPUs (AMD EPYC), summing to 19 s."]}}